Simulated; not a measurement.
{"formula": "NiSi", "space_group": "Pnma", "property": "Raman spectrum", "method": {"name": "harmonic modes at Γ, from force constants by perturbation theory in r²SCAN", "program": "The DFT code, with our own scripts for the modes and their symmetries", "known_error": "In our tests on 8 metals, half of 23 measured Raman lines were met within 2.1%, but three were 13 to 15% off."}, "notes": ["The lines' areas aren't calculated.", "The k-points can move a metal's low modes far: in our tests a denser mesh raised one by half in one metal, and made a large imaginary one real in another."], "caution": "Some of these results are doubtful; see the notes after them.", "structure": {"cell": {"a": 5.105, "b": 3.353, "c": 5.559}, "sites": [["Ni", "4c", 0.0079, 0.25, 0.1888], ["Si", "4c", 0.1787, 0.25, 0.584]], "relaxed_in": "r²SCAN", "starting_structure": "a measured one from the Crystallography Open Database"}, "values": {"lines_allowed_by_symmetry": 12, "strongest_line_cm-1": null, "strongest_line_percent_of_area": null, "strongest_line_efficiency_1e-9_per_cm_per_sr": null, "total_efficiency_1e-9_per_cm_per_sr": null, "lines": [{"frequency_cm-1": 159, "symmetry": "B1g", "kinetic_energy_and_motion": "Ni 75%, Si 25%"}, {"frequency_cm-1": 207, "symmetry": "Ag", "kinetic_energy_and_motion": "Ni 96%"}, {"frequency_cm-1": 226, "symmetry": "Ag", "kinetic_energy_and_motion": "Ni 82%, Si 18%"}, {"frequency_cm-1": 263, "symmetry": "B2g", "kinetic_energy_and_motion": "Ni 98%"}, {"frequency_cm-1": 300, "symmetry": "Ag", "kinetic_energy_and_motion": "Si 97%"}, {"frequency_cm-1": 330, "symmetry": "B3g", "kinetic_energy_and_motion": "Si 93%"}, {"frequency_cm-1": 343, "symmetry": "B2g", "kinetic_energy_and_motion": "Si 78%, Ni 22%; stretches Ni–Si"}, {"frequency_cm-1": 347, "symmetry": "B1g", "kinetic_energy_and_motion": "Si 75%, Ni 25%; stretches Ni–Si"}, {"frequency_cm-1": 368, "symmetry": "Ag", "kinetic_energy_and_motion": "Si 81%, Ni 19%; stretches Ni–Si"}, {"frequency_cm-1": 414, "symmetry": "B2g", "kinetic_energy_and_motion": "Si 92%; stretches Ni–Si"}], "other_lines_cm-1": [197, 236], "optical_modes_by_where_symmetry_allows_them": {"Raman": "4Ag + 2B1g + 4B2g + 2B3g", "infrared": "3B1u + B2u + 3B3u", "neither Raman nor infrared": "2Au"}}, "measured": ["The measured highest Raman-active phonon that isn't an LO mode is 398 cm⁻¹, the highest of the Raman lines seen, at room temperature, by Raman scattering, on a polycrystalline film (Karabko et al., Journal of Applied Physics, 2009).", "A measured frequency includes anharmonicity, which a harmonic one leaves out, and a mode that the measurement doesn't see can lie higher."], "ground_state": {"method": "r²SCAN", "program": "dft", "energy_above_hull_meV_per_atom": 0, "magnetic_order": "none"}, "notes_on_the_results": {"notes": ["Of the 12 lines, 10 are described in full.", "In r²SCAN the crystal has no gap, so any laser would be in resonance.", "A separate calculation of its harmonic spectrum, by frozen waves, found no imaginary mode at its own wavevectors.", "The remaining notes are on the crystal's structure and ground state.", "Learned potentials relaxed some other structures of this formula and put them higher, and DFT didn't calculate them, so one may still be lower."]}, "run_times": {"this_property": ["r²SCAN DFPT Γ-point phonons with their ground state (8 atoms, 924 k-points): 4.0 min on 16 vCPUs (AMD EPYC)."]}}